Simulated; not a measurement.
{"series": "A free film of polar orthorhombic (Pca2₁) Hf0.5Zr0.5O2 with (110) faces, 8 layers of cations thick, bare", "what_changes": "the strain", "about": "These values are gathered from the members' own records, and the series may have further members that aren't given here. A pair of members is compared in the methods that have both. The methods disagree on it if two put it in opposite orders, each by more than any stated margin, and it's otherwise too close to tell if one is within that margin. Signs are counted likewise. A percentage is null where the mean size is within the margin. Agreement between methods doesn't show that they're right.", "quantities": [{"quantity": "the mean surface energy of its two faces, in J/m²", "methods_and_checks": ["Single points, in VASP unless another code is named, on r²SCAN+rVV10 structures that the learned potential PET-MAD searched, at 0 K with static nuclei. One-shot HSE06 is HSE06's energy and levels on r²SCAN+rVV10's orbitals, without self-consistency. r²SCAN+rVV10's bare surface energies, as means over Wulff shapes, against 17 measured on oxides, nearly all by calorimetry on powders: 28% off on average (our mark is 25%), and 7 are too large in size; the changes between them are 79% off (mark 50%), and 37 of 49 go the right way. This missed our marks. The measurements disagree too: monoclinic ZrO2 has 3.45 J/m² by its heat of solution (Radha et al., 2009), and 1.93 by that of adsorbing water (Drazin and Castro, 2015). r²SCAN+rVV10's shifts of the outer atoms, against 18 from diffraction on TiO2, Al2O3, MgO and ZnO: 64% off on average (our mark is 40%), and 12 are too large in size; 16 of 18 have the right sign. This missed our marks. A search with twice the effort, from another seed, found a lower form, by over 0.02 J/m², in 0 of 40 bare films that keep their phase. The largest gain was 0.00 J/m², or 0% of their mean surface energy. The records give the forms so found, but a film with no such start may have missed as much."], "members": [{"member": "at -3% biaxial strain", "note": "A film that we count as having left this phase is 0.04 J/m² lower in r²SCAN+rVV10. It lies on another cut of the crystal than the one that breaks the fewest bonds, on which it ended higher or left its phase. Like films may lie on either cut, and a difference between them can be mainly due to that.", "r²SCAN+rVV10": 2.041, "r²SCAN": 1.771, "PBEsol": 1.678, "LDA": 1.965, "one-shot HSE06": 1.653, "HSE06": 1.647}, {"member": "at -1.5% biaxial strain", "r²SCAN+rVV10": 2.052, "r²SCAN": 1.804, "PBEsol": 1.669, "LDA": 1.867, "one-shot HSE06": 1.669, "HSE06": 1.666}, {"member": "at its crystal's own lattice", "r²SCAN+rVV10": 1.963, "r²SCAN": 1.722, "PBEsol": 1.591, "LDA": 1.784, "one-shot HSE06": 1.592, "HSE06": 1.589}, {"member": "at +1.5% biaxial strain", "r²SCAN+rVV10": 1.878, "r²SCAN": 1.645, "PBEsol": 1.519, "LDA": 1.707, "one-shot HSE06": 1.519, "HSE06": 1.516}, {"member": "at +3% biaxial strain", "r²SCAN+rVV10": 1.798, "r²SCAN": 1.572, "PBEsol": 1.45, "LDA": 1.634, "one-shot HSE06": 1.448, "HSE06": 1.445}, {"member": "with its lattice free", "r²SCAN+rVV10": 1.945, "r²SCAN": 1.699, "PBEsol": 1.576, "LDA": 1.782, "one-shot HSE06": 1.573, "HSE06": 1.57, "PBEsol in Quantum ESPRESSO": 1.585}], "agreement": {"margin": 0.02, "all methods": {"on_each_member's_sign": {"agree": 6, "disagree": 0}, "on_each_pair's_order": {"agree": 13, "disagree": 1, "too_close_to_tell": 1}}, "r²SCAN against r²SCAN+rVV10": {"on_each_member's_sign": {"agree": 6, "disagree": 0}, "on_each_pair's_order": {"agree": 13, "disagree": 0, "too_close_to_tell": 2}, "mean_difference": -0.244, "mean_absolute_difference_as_percent_of_the_mean_size": 12.5, "mean_absolute_difference_in_changes_between_members_as_percent_of_their_mean_size": 15.2}, "PBEsol against r²SCAN+rVV10": {"on_each_member's_sign": {"agree": 6, "disagree": 0}, "on_each_pair's_order": {"agree": 13, "disagree": 0, "too_close_to_tell": 2}, "mean_difference": -0.366, "mean_absolute_difference_as_percent_of_the_mean_size": 18.8, "mean_absolute_difference_in_changes_between_members_as_percent_of_their_mean_size": 12.4}, "LDA against r²SCAN+rVV10": {"on_each_member's_sign": {"agree": 6, "disagree": 0}, "on_each_pair's_order": {"agree": 13, "disagree": 0, "too_close_to_tell": 2}, "mean_difference": -0.156, "mean_absolute_difference_as_percent_of_the_mean_size": 8.0, "mean_absolute_difference_in_changes_between_members_as_percent_of_their_mean_size": 33.8}, "one-shot HSE06 against r²SCAN+rVV10": {"on_each_member's_sign": {"agree": 6, "disagree": 0}, "on_each_pair's_order": {"agree": 13, "disagree": 0, "too_close_to_tell": 2}, "mean_difference": -0.37, "mean_absolute_difference_as_percent_of_the_mean_size": 19.0, "mean_absolute_difference_in_changes_between_members_as_percent_of_their_mean_size": 14.8}, "HSE06 against r²SCAN+rVV10": {"on_each_member's_sign": {"agree": 6, "disagree": 0}, "on_each_pair's_order": {"agree": 13, "disagree": 0, "too_close_to_tell": 2}, "mean_difference": -0.374, "mean_absolute_difference_as_percent_of_the_mean_size": 19.2, "mean_absolute_difference_in_changes_between_members_as_percent_of_their_mean_size": 15.6}}}, {"quantity": "the film's energy over the compound's usual crystal, in meV per cation", "methods_and_checks": ["Single points, in VASP unless another code is named, on r²SCAN+rVV10 structures that the learned potential PET-MAD searched, at 0 K with static nuclei. One-shot HSE06 is HSE06's energy and levels on r²SCAN+rVV10's orbitals, without self-consistency. r²SCAN+rVV10's bare surface energies, as means over Wulff shapes, against 17 measured on oxides, nearly all by calorimetry on powders: 28% off on average (our mark is 25%), and 7 are too large in size; the changes between them are 79% off (mark 50%), and 37 of 49 go the right way. This missed our marks. The measurements disagree too: monoclinic ZrO2 has 3.45 J/m² by its heat of solution (Radha et al., 2009), and 1.93 by that of adsorbing water (Drazin and Castro, 2015). r²SCAN+rVV10's shifts of the outer atoms, against 18 from diffraction on TiO2, Al2O3, MgO and ZnO: 64% off on average (our mark is 40%), and 12 are too large in size; 16 of 18 have the right sign. This missed our marks. A search with twice the effort, from another seed, found a lower form, by over 0.02 J/m², in 0 of 40 bare films that keep their phase. The largest gain was 0.00 J/m², or 0% of their mean surface energy. The records give the forms so found, but a film with no such start may have missed as much."], "members": [{"member": "at -3% biaxial strain", "note": "A film that we count as having left this phase is 0.04 J/m² lower in r²SCAN+rVV10. It lies on another cut of the crystal than the one that breaks the fewest bonds, on which it ended higher or left its phase. Like films may lie on either cut, and a difference between them can be mainly due to that.", "r²SCAN+rVV10": 678.7, "r²SCAN": 635.9, "PBEsol": 586.1, "LDA": 612.2, "one-shot HSE06": 602.9, "HSE06": 601.6}, {"member": "at -1.5% biaxial strain", "r²SCAN+rVV10": 633.0, "r²SCAN": 586.7, "PBEsol": 538.2, "LDA": 561.1, "one-shot HSE06": 554.0, "HSE06": 553.5}, {"member": "at its crystal's own lattice", "r²SCAN+rVV10": 603.0, "r²SCAN": 550.0, "PBEsol": 512.8, "LDA": 556.3, "one-shot HSE06": 524.0, "HSE06": 523.6}, {"member": "at +1.5% biaxial strain", "r²SCAN+rVV10": 615.3, "r²SCAN": 555.4, "PBEsol": 527.6, "LDA": 592.2, "one-shot HSE06": 535.8, "HSE06": 535.3}, {"member": "at +3% biaxial strain", "r²SCAN+rVV10": 664.8, "r²SCAN": 597.9, "PBEsol": 577.7, "LDA": 663.5, "one-shot HSE06": 582.7, "HSE06": 582.2}, {"member": "with its lattice free", "r²SCAN+rVV10": 597.9, "r²SCAN": 543.4, "PBEsol": 508.4, "LDA": 555.8, "one-shot HSE06": 518.5, "HSE06": 518.1}], "agreement": {"margin": 3.0, "all methods": {"on_each_member's_sign": {"agree": 6, "disagree": 0}, "on_each_pair's_order": {"agree": 12, "disagree": 2, "too_close_to_tell": 1}}, "r²SCAN against r²SCAN+rVV10": {"on_each_member's_sign": {"agree": 6, "disagree": 0}, "on_each_pair's_order": {"agree": 15, "disagree": 0}, "mean_difference": -53.9, "mean_absolute_difference_as_percent_of_the_mean_size": 8.5, "mean_absolute_difference_in_changes_between_members_as_percent_of_their_mean_size": 26.8}, "PBEsol against r²SCAN+rVV10": {"on_each_member's_sign": {"agree": 6, "disagree": 0}, "on_each_pair's_order": {"agree": 15, "disagree": 0}, "mean_difference": -90.3, "mean_absolute_difference_as_percent_of_the_mean_size": 14.3, "mean_absolute_difference_in_changes_between_members_as_percent_of_their_mean_size": 8.9}, "LDA against r²SCAN+rVV10": {"on_each_member's_sign": {"agree": 6, "disagree": 0}, "on_each_pair's_order": {"agree": 12, "disagree": 2, "too_close_to_tell": 1}, "mean_difference": -41.9, "mean_absolute_difference_as_percent_of_the_mean_size": 6.6, "mean_absolute_difference_in_changes_between_members_as_percent_of_their_mean_size": 80.3}, "one-shot HSE06 against r²SCAN+rVV10": {"on_each_member's_sign": {"agree": 6, "disagree": 0}, "on_each_pair's_order": {"agree": 15, "disagree": 0}, "mean_difference": -79.1, "mean_absolute_difference_as_percent_of_the_mean_size": 12.5, "mean_absolute_difference_in_changes_between_members_as_percent_of_their_mean_size": 5.5}, "HSE06 against r²SCAN+rVV10": {"on_each_member's_sign": {"agree": 6, "disagree": 0}, "on_each_pair's_order": {"agree": 15, "disagree": 0}, "mean_difference": -79.7, "mean_absolute_difference_as_percent_of_the_mean_size": 12.6, "mean_absolute_difference_in_changes_between_members_as_percent_of_their_mean_size": 4.9}}}, {"quantity": "the film's gap, in eV", "methods_and_checks": ["Single points, in VASP unless another code is named, on r²SCAN+rVV10 structures that the learned potential PET-MAD searched, at 0 K with static nuclei. One-shot HSE06 is HSE06's energy and levels on r²SCAN+rVV10's orbitals, without self-consistency. The crystals' ionisation energies in HSE06, one-shot or self-consistent, against 9 from photoemission on oxides and GaN: 7% off on average (our mark is 10%), and 3 are too large in size; the changes between them are 71% off (mark 50%), and 24 of 27 go the right way. This missed our marks. A search with twice the effort, from another seed, found a lower form, by over 0.02 J/m², in 0 of 40 bare films that keep their phase. The largest gain was 0.00 J/m², or 0% of their mean surface energy. The records give the forms so found, but a film with no such start may have missed as much. One-shot gaps are wider than self-consistent ones by 10% in TiO2, 32% in CeO2, and within 5% of them in our other compounds that had both."], "members": [{"member": "at -3% biaxial strain", "note": "A film that we count as having left this phase is 0.04 J/m² lower in r²SCAN+rVV10. It lies on another cut of the crystal than the one that breaks the fewest bonds, on which it ended higher or left its phase. Like films may lie on either cut, and a difference between them can be mainly due to that.", "r²SCAN+rVV10": 3.7, "one-shot HSE06": 4.96, "HSE06": 4.83}, {"member": "at -1.5% biaxial strain", "r²SCAN+rVV10": 3.92, "one-shot HSE06": 5.12, "HSE06": 4.99}, {"member": "at its crystal's own lattice", "r²SCAN+rVV10": 4.02, "one-shot HSE06": 5.22, "HSE06": 5.1}, {"member": "at +1.5% biaxial strain", "r²SCAN+rVV10": 4.11, "one-shot HSE06": 5.3, "HSE06": 5.18}, {"member": "at +3% biaxial strain", "r²SCAN+rVV10": 4.19, "one-shot HSE06": 5.38, "HSE06": 5.26}, {"member": "with its lattice free", "r²SCAN+rVV10": 4.08, "one-shot HSE06": 5.28, "HSE06": 5.15}], "agreement": {"margin": 0.05, "all methods": {"on_each_member's_sign": {"agree": 6, "disagree": 0}, "on_each_pair's_order": {"agree": 13, "disagree": 0, "too_close_to_tell": 2}}, "one-shot HSE06 against r²SCAN+rVV10": {"on_each_member's_sign": {"agree": 6, "disagree": 0}, "on_each_pair's_order": {"agree": 14, "disagree": 0, "too_close_to_tell": 1}, "mean_difference": 1.21, "mean_absolute_difference_as_percent_of_the_mean_size": 30.1, "mean_absolute_difference_in_changes_between_members_as_percent_of_their_mean_size": 12.3}, "HSE06 against r²SCAN+rVV10": {"on_each_member's_sign": {"agree": 6, "disagree": 0}, "on_each_pair's_order": {"agree": 13, "disagree": 0, "too_close_to_tell": 2}, "mean_difference": 1.08, "mean_absolute_difference_as_percent_of_the_mean_size": 27.0, "mean_absolute_difference_in_changes_between_members_as_percent_of_their_mean_size": 10.7}}}, {"quantity": "the crystal's ionisation energy through the film's faces, as their mean, in eV", "methods_and_checks": ["Single points, in VASP unless another code is named, on r²SCAN+rVV10 structures that the learned potential PET-MAD searched, at 0 K with static nuclei. One-shot HSE06 is HSE06's energy and levels on r²SCAN+rVV10's orbitals, without self-consistency. The crystals' ionisation energies in HSE06, one-shot or self-consistent, against 9 from photoemission on oxides and GaN: 7% off on average (our mark is 10%), and 3 are too large in size; the changes between them are 71% off (mark 50%), and 24 of 27 go the right way. This missed our marks. A search with twice the effort, from another seed, found a lower form, by over 0.02 J/m², in 0 of 40 bare films that keep their phase. The largest gain was 0.00 J/m², or 0% of their mean surface energy. The records give the forms so found, but a film with no such start may have missed as much. One-shot gaps are wider than self-consistent ones by 10% in TiO2, 32% in CeO2, and within 5% of them in our other compounds that had both."], "members": [{"member": "at -3% biaxial strain", "note": "A film that we count as having left this phase is 0.04 J/m² lower in r²SCAN+rVV10. It lies on another cut of the crystal than the one that breaks the fewest bonds, on which it ended higher or left its phase. Like films may lie on either cut, and a difference between them can be mainly due to that.", "r²SCAN+rVV10": 6.47, "one-shot HSE06": 7.23, "HSE06": 7.16}, {"member": "at -1.5% biaxial strain", "r²SCAN+rVV10": 6.15, "one-shot HSE06": 6.9, "HSE06": 6.83}, {"member": "at its crystal's own lattice", "r²SCAN+rVV10": 6.16, "one-shot HSE06": 6.91, "HSE06": 6.83}, {"member": "at +1.5% biaxial strain", "r²SCAN+rVV10": 6.16, "one-shot HSE06": 6.91, "HSE06": 6.83}, {"member": "at +3% biaxial strain", "r²SCAN+rVV10": 6.17, "one-shot HSE06": 6.92, "HSE06": 6.84}, {"member": "with its lattice free", "r²SCAN+rVV10": 6.23, "one-shot HSE06": 6.98, "HSE06": 6.91}], "agreement": {"margin": 0.05, "all methods": {"on_each_member's_sign": {"agree": 6, "disagree": 0}, "on_each_pair's_order": {"agree": 9, "disagree": 0, "too_close_to_tell": 6}}, "one-shot HSE06 against r²SCAN+rVV10": {"on_each_member's_sign": {"agree": 6, "disagree": 0}, "on_each_pair's_order": {"agree": 9, "disagree": 0, "too_close_to_tell": 6}, "mean_difference": 0.752, "mean_absolute_difference_as_percent_of_the_mean_size": 12.1, "mean_absolute_difference_in_changes_between_members_as_percent_of_their_mean_size": 2.7}, "HSE06 against r²SCAN+rVV10": {"on_each_member's_sign": {"agree": 6, "disagree": 0}, "on_each_pair's_order": {"agree": 9, "disagree": 0, "too_close_to_tell": 6}, "mean_difference": 0.677, "mean_absolute_difference_as_percent_of_the_mean_size": 10.9, "mean_absolute_difference_in_changes_between_members_as_percent_of_their_mean_size": 7.7}}}, {"quantity": "the mean surface stress, in N/m", "methods_and_checks": ["Single points, in VASP unless another code is named, on r²SCAN+rVV10 structures that the learned potential PET-MAD searched, at 0 K with static nuclei. One-shot HSE06 is HSE06's energy and levels on r²SCAN+rVV10's orbitals, without self-consistency. It hasn't been checked against measurements. A search with twice the effort, from another seed, found a lower form, by over 0.02 J/m², in 0 of 40 bare films that keep their phase. The largest gain was 0.00 J/m², or 0% of their mean surface energy. The records give the forms so found, but a film with no such start may have missed as much."], "members": [{"member": "at -3% biaxial strain", "note": "A film that we count as having left this phase is 0.04 J/m² lower in r²SCAN+rVV10. It lies on another cut of the crystal than the one that breaks the fewest bonds, on which it ended higher or left its phase. Like films may lie on either cut, and a difference between them can be mainly due to that.", "r²SCAN+rVV10": 4.71}, {"member": "at -1.5% biaxial strain", "r²SCAN+rVV10": -0.99}, {"member": "at its crystal's own lattice", "r²SCAN+rVV10": -0.93}, {"member": "at +1.5% biaxial strain", "r²SCAN+rVV10": -0.89}, {"member": "at +3% biaxial strain", "r²SCAN+rVV10": -0.84}]}, {"quantity": "the polar shift in the film's middle, as a percentage of the crystal's", "methods_and_checks": ["Single points, in VASP unless another code is named, on r²SCAN+rVV10 structures that the learned potential PET-MAD searched, at 0 K with static nuclei. One-shot HSE06 is HSE06's energy and levels on r²SCAN+rVV10's orbitals, without self-consistency. It hasn't been checked against measurements. A search with twice the effort, from another seed, found a lower form, by over 0.02 J/m², in 0 of 40 bare films that keep their phase. The largest gain was 0.00 J/m², or 0% of their mean surface energy. The records give the forms so found, but a film with no such start may have missed as much."], "members": [{"member": "at -3% biaxial strain", "note": "A film that we count as having left this phase is 0.04 J/m² lower in r²SCAN+rVV10. It lies on another cut of the crystal than the one that breaks the fewest bonds, on which it ended higher or left its phase. Like films may lie on either cut, and a difference between them can be mainly due to that.", "r²SCAN+rVV10": 102.0}, {"member": "at -1.5% biaxial strain", "r²SCAN+rVV10": 97.0}, {"member": "at its crystal's own lattice", "r²SCAN+rVV10": 99.0}, {"member": "at +1.5% biaxial strain", "r²SCAN+rVV10": 101.0}, {"member": "at +3% biaxial strain", "r²SCAN+rVV10": 103.0}, {"member": "with its lattice free", "r²SCAN+rVV10": 96.0}]}]}